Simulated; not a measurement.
{"formula": "Rb6MgF8", "space_group": "Fm-3m", "property": "spin–orbit splittings at the band edges", "method": {"name": "r²SCAN with spin–orbit coupling", "program": "dft", "known_error": "In our tests on 11 semiconductors with no atom heavier than tellurium, r²SCAN's split-off energies were typically 5% under the measured ones (in Carrier and Wei, arXiv:cond-mat/0403409), while its gaps are usually too narrow, and its spin splittings have had only one test against measurement (Sakano et al., arXiv:1205.3005)."}, "notes": ["The bands, and so the gap, were made self-consistent with spin–orbit coupling, with no atom moved.", "The crystal has an inversion, which with time reversal keeps every level twofold, so no band's spins are split.", "The remaining notes are on the crystal's structure and ground state.", "The gap of a halide in r²SCAN is typically 25 to 35% too narrow, by our tests."], "values": {"r²SCAN_gap_without_the_coupling_eV": 5.59, "r²SCAN_gap_with_the_coupling_eV": 5.59, "valence_top_at": "X", "conduction_bottom_at": "Γ", "valence_spin_splitting_meV": 0, "valence_spin_splitting_coefficient_α_eV_Å": 0, "conduction_spin_splitting_meV": 0, "conduction_spin_splitting_coefficient_α_eV_Å": 0}, "structure": {"cell": {"a": 10.932}, "sites": [["Rb", "24d", 0, 0.25, 0.25], ["Mg", "4a", 0, 0, 0], ["F", "8c", 0.25, 0.25, 0.25], ["F", "24e", 0.1877, 0, 0]], "relaxed_in": "r²SCAN", "starting_structure": "a calculated one, made by putting other elements into a structure from the Materials Project or the Crystallography Open Database and relaxing it with the learned potential PET-OMat"}, "ground_state": {"method": "r²SCAN", "program": "dft", "energy_above_hull_meV_per_atom": 47, "magnetic_order": "none"}, "notes_on_the_results": {"notes": ["Without the coupling, neither edge is a threefold level that lies clear of the other bands, so no split-off energy is given."]}, "run_times": {"this_property": ["r²SCAN+SOC single point with band energies (15 atoms, 3×3×3 k-mesh, with a search for the band edges over many further k-points): 8 s on 16 vCPUs (Intel Xeon)."]}}